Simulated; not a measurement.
{"formula": "La2MgIn5", "space_group": "I4/mmm", "property": "Bader charges", "method": {"name": "r²SCAN, with Bader's analysis of the density", "program": "our DFT code", "known_error": "In our tests on over 100 crystals, our DFT code's and VASP's mean charges of an element differed by 0.01 e in the median, and by about 0.3 e at most, in perchlorates, where our DFT code's match a calculation with all the electrons."}, "notes": ["Sites are numbered by element in the order of the structure's list, and are given only where an element's atoms differ by 0.05 e or more.", "A Bader charge is not an oxidation state: in a salt it's usually smaller, and in an alloy it also counts how the atoms share the space.", "Our own script averages the atoms' charges, and gives any maximum of the density on a bond between two like atoms of a non-metal or metalloid to those atoms.", "Electrons between the atoms, as in an electride, count as an atom's unless the density has a maximum there."], "values": {"mean_charges_e": {"La": 1.15, "Mg": 1.07, "In": -0.67}, "charges_of_unlike_sites_e": {"In1": -0.37, "In2": -0.75}, "mean_basin_volumes_Å3": {"La": 24.6, "Mg": 12.0, "In": 30.7}}, "structure": {"cell": {"a": 6.75, "c": 9.428}, "sites": [["La", "4c", 0, 0.5, 0], ["Mg", "2a", 0, 0, 0], ["In", "2b", 0, 0, 0.5], ["In", "8f", 0.25, 0.25, 0.25]], "relaxed_in": "r²SCAN", "starting_structure": "a calculated one from the Alexandria database"}, "ground_state": {"method": "r²SCAN", "program": "our DFT code", "energy_above_hull_meV_per_atom": 24, "magnetic_order": "none"}, "run_times": {"this_property": ["Our DFT code, r²SCAN single point with Bader charges (8 atoms, 432 k-points): 21 s on 4 vCPUs (AMD EPYC)."]}}